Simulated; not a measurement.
{"material": "amorphous La₀.₇Zn₀.₃O₁.₃₅ on 4H-SiC", "family": "amorphous insulators on GaN and silicon carbide", "design": {"channel": "4H-SiC", "host": "La", "guest": "Zn", "share": 0.3, "nitrogen": 0}, "what": "one cell of amorphous La₀.₇Zn₀.₃O₁.₃₅", "formula": "La30Zn13O58", "method": "Quenched from the melt with the learned potential PET-MAD, which also gave the vibrations, and relaxed with its cell in r²SCAN (our DFT code). The gap with vibrations is from one snapshot, so its difference from the gap at rest is noisy. A gap is at Γ. It passes over one filled level for every 20 anions, and up to as many empty ones that are spread over fewer than ten atoms. The optical permittivity is from r²SCAN in VASP.", "check_against_measurements": {"summary": "Barriers for holes were compared with 18 photoemission values from three groups, mostly of simple oxides on GaN. A change of insulator within one group's values was 0.63 eV off, against 1.03 eV for predicting no change, but among the metal oxides alone it was hardly better than predicting no change. Barriers for electrons failed the same check (1.6 eV off, no better than no change), and oxynitrides, the interface's own dipole and the other properties are unchecked.", "properties": {"barrier for holes": {"bar": "missed, with an error in a change of 0.63 eV, where 0.5 was allowed and predicting no change gives 1.03", "least_change_taken_as_resolved": "0.65 eV"}}, "failed": {"barrier for electrons": "an error in a change of 1.63 eV, against a bar of 0.50 and 1.60 for predicting no change"}}, "known_limit": "Against 12 measured cases on GaN and SiC, ten of this method's conduction edges were within about 0.8 eV, as often high as low. MgO's was about 3 eV too low, and that of an oxide of Al and Ti 1.5 eV too high. So a change in the barrier for electrons between insulators was no better than predicting none.", "caveats": ["By our own rule, a cell is partly crystallised if its cations' strongest Bragg peak is over half a perfect crystal's. Glassy ones have 0.15 to 0.4 of it, and some lie between.", "The hybrid's gaps of these glasses can miss those of real films by about 2 eV either way. Silica's is 9.9 eV against a measured 8.9 (Afanas'ev and Stesmans, 2000), and MgO's barriers on GaN are 2.3 eV for holes and 0.1 for electrons, against a measured 1.2 and 2.8 (Supardan and colleagues, 2019)."], "quench_ps": 14.4, "partly_crystallised": false, "density_g_cm3": 5.909, "optical_permittivity_zz": 4.149, "gap_ev": {"r2scan": 3.337, "hse06": 4.368, "dielectric_dependent_pbe0": 5.023, "dielectric_dependent_pbe0_with_vibrations": 4.939}, "cations": {"La": {"anions_around": 6.333, "median_bond_angstrom": 2.453}, "Zn": {"anions_around": 4.077, "median_bond_angstrom": 1.972}}, "largest_force_left_ev_angstrom": 0.157, "structure_from_learned_potential": {"lattice_angstrom": [[11.897, 0.0, 0.0], [0.0, 11.897, 0.0], [0.0, 0.0, 11.897]], "sites_fractional": [["O", 0.4266, 0.9304, 0.2722], ["O", 0.8763, 0.1032, 0.6405], ["Zn", 0.653, 0.3245, 0.8317], ["O", 0.6642, 0.2447, 0.9648], ["La", 0.0904, 0.0665, 0.2587], ["La", 0.7546, 0.9382, 0.6083], ["O", 0.6149, 0.8893, 0.9548], ["La", 0.3602, 0.4767, 0.433], ["O", 0.7804, 0.3544, 0.4053], ["O", 0.2746, 0.8745, 0.9564], ["La", 0.6023, 0.0679, 0.8685], ["O", 0.2279, 0.0346, 0.122], ["Zn", 0.994, 0.091, 0.5305], ["Zn", 0.0325, 0.8519, 0.4434], ["O", 0.8884, 0.3345, 0.1534], ["La", 0.8293, 0.521, 0.1126], ["La", 0.1319, 0.3235, 0.6505], ["La", 0.7822, 0.1875, 0.1082], ["O", 0.3907, 0.6017, 0.8063], ["La", 0.7751, 0.7856, 0.8853], ["O", 0.9366, 0.5429, 0.269], ["Zn", 0.6523, 0.4183, 0.3258], ["Zn", 0.9299, 0.4936, 0.6988], ["La", 0.5528, 0.1842, 0.3665], ["O", 0.7669, 0.9752, 0.802], ["O", 0.9144, 0.6036, 0.8159], ["O", 0.4464, 0.1555, 0.5373], ["O", 0.6724, 0.822, 0.2998], ["O", 0.9004, 0.584, 0.5438], ["O", 0.2672, 0.5771, 0.0493], ["Zn", 0.2663, 0.3015, 0.2075], ["O", 0.8663, 0.709, 0.054], ["O", 0.1138, 0.7096, 0.4975], ["La", 0.8002, 0.9811, 0.3348], ["O", 0.6675, 0.55, 0.2274], ["O", 0.9802, 0.8573, 0.8746], ["O", 0.4246, 0.637, 0.5355], ["O", 0.152, 0.7305, 0.7792], ["O", 0.4495, 0.7599, 0.0863], ["O", 0.5679, 0.8525, 0.5771], ["Zn", 0.17, 0.9858, 0.6227], ["La", 0.508, 0.77, 0.4038], ["La", 0.9621, 0.3492, 0.3405], ["La", 0.2997, 0.0909, 0.9257], ["O", 0.6085, 0.4471, 0.7439], ["O", 0.0944, 0.7389, 0.129], ["O", 0.5282, 0.3722, 0.4435], ["La", 0.9765, 0.7333, 0.6612], ["O", 0.4387, 0.9838, 0.8017], ["La", 0.4893, 0.2746, 0.0746], ["La", 0.9537, 0.0496, 0.8163], ["O", 0.1381, 0.4561, 0.4006], ["O", 0.9435, 0.1352, 0.3805], ["O", 0.6127, 0.678, 0.85], ["O", 0.7748, 0.7607, 0.6842], ["O", 0.6411, 0.2043, 0.7179], ["O", 0.0327, 0.4939, 0.05], ["O", 0.6951, 0.0819, 0.4742], ["La", 0.4436, 0.7921, 0.892], ["La", 0.0567, 0.6557, 0.9426], ["O", 0.4894, 0.4606, 0.997], ["O", 0.3337, 0.4483, 0.24], ["O", 0.4693, 0.074, 0.0421], ["La", 0.4284, 0.9843, 0.609], ["O", 0.6249, 0.2972, 0.2095], ["O", 0.1629, 0.0264, 0.7876], ["Zn", 0.955, 0.8227, 0.1263], ["O", 0.3215, 0.6884, 0.3113], ["La", 0.1459, 0.5586, 0.2117], ["Zn", 0.055, 0.5545, 0.4949], ["O", 0.9312, 0.3428, 0.6508], ["Zn", 0.5366, 0.5378, 0.8645], ["O", 0.281, 0.873, 0.5619], ["O", 0.1437, 0.1399, 0.5637], ["Zn", 0.3724, 0.0611, 0.1923], ["La", 0.2662, 0.6353, 0.6564], ["O", 0.0176, 0.9259, 0.5962], ["O", 0.3111, 0.4166, 0.6181], ["La", 0.0584, 0.3022, 0.023], ["O", 0.1471, 0.8961, 0.3365], ["La", 0.8034, 0.6568, 0.3784], ["O", 0.6725, 0.066, 0.216], ["O", 0.0985, 0.5269, 0.6596], ["O", 0.1445, 0.3278, 0.843], ["O", 0.9338, 0.1593, 0.9757], ["O", 0.3921, 0.2065, 0.2523], ["La", 0.4671, 0.302, 0.6579], ["La", 0.6169, 0.639, 0.6464], ["La", 0.3001, 0.4341, 0.9068], ["La", 0.7747, 0.2528, 0.5745], ["O", 0.4153, 0.2521, 0.8442], ["La", 0.2665, 0.8333, 0.1524], ["Zn", 0.2422, 0.7866, 0.4224], ["O", 0.8718, 0.8323, 0.4478], ["O", 0.2778, 0.2872, 0.0399], ["O", 0.9324, 0.9663, 0.1843], ["Zn", 0.1504, 0.8756, 0.8516], ["La", 0.4523, 0.577, 0.1481], ["O", 0.6406, 0.6384, 0.4615], ["La", 0.5791, 0.9075, 0.1449], ["O", 0.1095, 0.266, 0.2208]]}, "structure_after_r2scan": {"lattice_angstrom": [[11.906, 0.32, -0.072], [0.32, 11.343, 0.777], [-0.072, 0.777, 12.434]], "sites_fractional": [["O", 0.4276, 0.8954, 0.2426], ["O", 0.9293, 0.2227, 0.5727], ["Zn", 0.6552, 0.323, 0.8321], ["O", 0.6909, 0.2179, 0.9586], ["La", 0.085, 0.0668, 0.2176], ["La", 0.7683, 0.0645, 0.611], ["O", 0.6224, 0.8899, 0.9502], ["La", 0.3114, 0.4894, 0.4261], ["O", 0.741, 0.3944, 0.4605], ["O", 0.2637, 0.8487, 0.9539], ["La", 0.5938, 0.0749, 0.8509], ["O", 0.232, 0.0173, 0.1057], ["Zn", 0.0372, 0.1044, 0.5086], ["Zn", 0.0335, 0.8577, 0.4274], ["O", 0.8297, 0.3049, 0.1898], ["La", 0.7986, 0.5121, 0.1249], ["La", 0.1547, 0.286, 0.6583], ["La", 0.8147, 0.1539, 0.0986], ["O", 0.4097, 0.6148, 0.7932], ["La", 0.7834, 0.805, 0.8786], ["O", 0.8967, 0.5078, 0.2822], ["Zn", 0.6217, 0.437, 0.3546], ["Zn", 0.0171, 0.4877, 0.786], ["La", 0.5506, 0.1863, 0.3666], ["O", 0.7882, 0.0138, 0.8103], ["O", 0.9121, 0.6209, 0.8129], ["O", 0.5293, 0.1443, 0.5646], ["O", 0.6722, 0.8175, 0.3084], ["O", 0.8899, 0.5672, 0.5558], ["O", 0.1574, 0.5029, 0.8828], ["Zn", 0.2837, 0.2934, 0.1917], ["O", 0.8457, 0.7083, 0.0568], ["O", 0.1011, 0.7104, 0.5192], ["La", 0.7965, 0.963, 0.3333], ["O", 0.6432, 0.5748, 0.2484], ["O", 0.98, 0.8784, 0.9409], ["O", 0.3431, 0.6597, 0.51], ["O", 0.1022, 0.7696, 0.7649], ["O", 0.4524, 0.7331, 0.0777], ["O", 0.5029, 0.8648, 0.5461], ["Zn", 0.1312, 0.9453, 0.6583], ["La", 0.4911, 0.755, 0.392], ["La", 0.8808, 0.2941, 0.373], ["La", 0.2924, 0.0702, 0.9218], ["O", 0.644, 0.4692, 0.7381], ["O", 0.0947, 0.7031, 0.1358], ["O", 0.4862, 0.3806, 0.4287], ["La", 0.9375, 0.7436, 0.6383], ["O", 0.4257, 0.9854, 0.7928], ["La", 0.5222, 0.2485, 0.0772], ["La", 0.9528, 0.1046, 0.846], ["O", 0.116, 0.4449, 0.4202], ["O", 0.9733, 0.1023, 0.3627], ["O", 0.6284, 0.6921, 0.8455], ["O", 0.7582, 0.8393, 0.6668], ["O", 0.7044, 0.2301, 0.7026], ["O", 0.9914, 0.4796, 0.0599], ["O", 0.7364, 0.1231, 0.4269], ["La", 0.4478, 0.7847, 0.8964], ["La", 0.0425, 0.6538, 0.9516], ["O", 0.5129, 0.4544, 0.989], ["O", 0.2916, 0.45, 0.2328], ["O", 0.4674, 0.06, 0.0265], ["La", 0.3834, 0.0094, 0.6037], ["O", 0.5776, 0.3424, 0.2275], ["O", 0.1268, 0.0382, 0.7853], ["Zn", 0.9535, 0.8244, 0.102], ["O", 0.3673, 0.6499, 0.2895], ["La", 0.0888, 0.4961, 0.2279], ["Zn", 0.0475, 0.5502, 0.5103], ["O", 0.9674, 0.3234, 0.7934], ["Zn", 0.5661, 0.5408, 0.8591], ["O", 0.2585, 0.858, 0.6049], ["O", 0.1894, 0.1189, 0.5637], ["Zn", 0.374, 0.046, 0.1699], ["La", 0.2409, 0.6498, 0.6806], ["O", 0.9873, 0.948, 0.5751], ["O", 0.3305, 0.3833, 0.6285], ["La", 0.0998, 0.3212, 0.9947], ["O", 0.1644, 0.8906, 0.3396], ["La", 0.7837, 0.6349, 0.3885], ["O", 0.6582, 0.0718, 0.1913], ["O", 0.1076, 0.4965, 0.6584], ["O", 0.2165, 0.2537, 0.8378], ["O", 0.9954, 0.1511, 0.0155], ["O", 0.4003, 0.1743, 0.2459], ["La", 0.5227, 0.3352, 0.6182], ["La", 0.6092, 0.7126, 0.6514], ["La", 0.3471, 0.4046, 0.8605], ["La", 0.8259, 0.3891, 0.6432], ["O", 0.4927, 0.2674, 0.8213], ["La", 0.2701, 0.7999, 0.1581], ["Zn", 0.2403, 0.7951, 0.462], ["O", 0.887, 0.8006, 0.4279], ["O", 0.3173, 0.2968, 0.0316], ["O", 0.9158, 0.959, 0.1787], ["Zn", 0.1269, 0.881, 0.8716], ["La", 0.465, 0.5355, 0.1663], ["O", 0.6255, 0.6296, 0.498], ["La", 0.5882, 0.8855, 0.1359], ["O", 0.1214, 0.2757, 0.1899]]}, "run_times": ["r²SCAN and HSE06 on the channel's crystal in our DFT code (8 atoms): 8 s on 16 vCPUs (Intel Xeon).", "melt, quench and vibrations of the glass with PET-MAD, 6 runs (101 atoms): 1,737 to 2,288 s each on 4 vCPUs (AMD EPYC).", "r²SCAN relaxation of the glass in our DFT code, 6 runs (101 atoms): 233 to 1,755 s each on 16 vCPUs (AMD EPYC, Intel Xeon).", "levels of the glass in our DFT code, once with HSE06 and twice with dielectric-dependent PBE0, 6 runs (101 atoms): 475 to 883 s each on 16 vCPUs (AMD EPYC, Intel Xeon).", "melt and quench of the insulator on the channel with PET-MAD, 10 runs (274 atoms): 927 to 1,659 s each on 16 vCPUs (AMD EPYC, Intel Xeon).", "r²SCAN relaxation of the stack in our DFT code, 10 runs (370 atoms): 252 to 1,407 s each on 16 vCPUs (AMD EPYC, Intel Xeon)."]}